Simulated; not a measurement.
{"formula": "BaZn3Sn4O12", "space_group": "Im-3", "property": "band gap", "method": {"name": "HSE06, without phonons or spin–orbit coupling, but for the values that name the coupling", "program": "dft", "known_error": "In our tests on 31 oxides and halides of Zn, Cd, Ga, In, Ge, Sn or Sb, HSE06's gap was nearly always narrower than the measured one, by 0.55 eV on average."}, "notes": ["HSE06's band edges were sought on its k-mesh, at points where the ground state's bands lie at or near their edges, and where its own levels pointed to a narrower gap. So a place that symmetry doesn't fix is usually taken from those bands, and is only rough.", "The change that spin–orbit coupling makes to the gap is from HSE06 made self-consistent with it.", "Coordinates of k are in the reciprocal axes of the conventional cell."], "structure": {"cell": {"a": 7.794}, "sites": [["Ba", "2a", 0, 0, 0], ["Zn", "6b", 0, 0.5, 0.5], ["Sn", "8c", 0.25, 0.25, 0.25], ["O", "24g", 0, 0.1814, 0.3104]], "relaxed_in": "r²SCAN", "starting_structure": "a calculated one from the Alexandria database"}, "values": {"band_gap_eV": 2.96, "gap_type": "indirect", "valence_top_at": "near k = (0.5, 0, 0)", "conduction_bottom_at": "Γ", "least_direct_gap_eV": 2.99, "least_direct_gap_at": "Γ", "band_gap_with_spin_orbit_eV": 2.96, "least_direct_gap_with_spin_orbit_eV": 2.99}, "ground_state": {"method": "r²SCAN", "program": "dft", "energy_above_hull_meV_per_atom": 79, "band_gap_eV": 1.87, "band_gap_with_spin_orbit_eV": 1.88, "magnetic_order": "none"}, "run_times": {"this_property": ["HSE06 single point with band energies, 2 runs (20 atoms): 13 s (3×3×3 k-mesh, bands at 2 k-points) and 15 s (32 k-points, bands at 1 k-point) on 16 vCPUs (AMD EPYC).", "HSE06+SOC single point with band energies (20 atoms, 3×3×3 k-mesh, bands at 2 k-points): 80 s on 32 vCPUs (AMD EPYC).", "Together these used 50 vCPU-minutes."]}}